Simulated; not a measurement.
{"formula": "FeCuZn4", "space_group": "Cmmm", "property": "Bader charges", "method": {"name": "r²SCAN, with Bader's analysis of the density", "program": "our DFT code", "known_error": "In our tests on over 100 crystals, our DFT code's and VASP's mean charges of an element differed by 0.01 e in the median, and by about 0.3 e at most, in perchlorates, where our DFT code's match a calculation with all the electrons."}, "notes": ["A Bader charge is not an oxidation state: in a salt it's usually smaller, and in an alloy it also counts how the atoms share the space.", "Our own script averages the atoms' charges, and gives any maximum of the density on a bond between two like atoms of a non-metal or metalloid to those atoms.", "Electrons between the atoms, as in an electride, count as an atom's unless the density has a maximum there.", "The remaining notes are on the crystal's structure and ground state.", "r²SCAN puts the magnetic metals Cr, Fe and Co too low in energy beside many of their compounds, so one that has been made can seem unstable, most of all where that element is among its competing phases.", "r²SCAN can give a metal moments that are too large, or that the real one lacks, and can choose the wrong order."], "values": {"mean_charges_e": {"Fe": 0.18, "Cu": -0.21, "Zn": 0.01}, "mean_basin_volumes_Å3": {"Fe": 12.3, "Cu": 12.8, "Zn": 13.3}}, "structure": {"cell": {"a": 3.815, "b": 10.714, "c": 3.836}, "sites": [["Fe", "2a", 0, 0, 0], ["Cu", "2c", 0.5, 0, 0.5], ["Zn", "4i", 0, 0.3363, 0], ["Zn", "4j", 0, 0.1573, 0.5]], "relaxed_in": "r²SCAN", "starting_structure": "a calculated one from the Alexandria database"}, "ground_state": {"method": "r²SCAN", "program": "our DFT code", "energy_above_hull_meV_per_atom": 73, "magnetic_order": "ferromagnetic"}, "run_times": {"this_property": ["Our DFT code, r²SCAN single point with Bader charges (6 atoms, 1,280 k-points, spin-polarised): 36 s on 16 vCPUs (AMD EPYC)."]}}